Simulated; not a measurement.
{"formula": "Ba3Zn3Ga2", "space_group": "Cmcm", "property": "orbital make-up of the electronic states", "method": {"name": "r²SCAN, with Löwdin's projections of the states", "program": "our DFT code", "known_error": "In our tests on 61 crystals, our DFT code and VASP agreed within 0.05 eV on a centre and 1 point on a share nine times in ten, but another choice of orbitals often changes a share by 10 to 60% of itself, and typically moves a centre by 0.1 eV, or by 0.3 for an early metal's d and 0.7 for a metal's p."}, "notes": ["Our DFT code projects the states on free atoms' orbitals, made orthogonal by Löwdin's method, and our own script averages over energy, so counts and shares are approximate.", "A shell's centre is the mean energy of the middle 80% of its filled states, over all its element's atoms, and its marks are the means around their 10% and 90% points. Its count includes its share of the bonds, so a formally empty shell has one too.", "In our tests against measurement (in arXiv:1505.05245 and arXiv:2007.11150), r²SCAN put the d states of Zn and Cd 1.6 to 3.2 eV too high.", "Energies are from the Fermi level, and states are counted down to −17 eV. A shell may have gaps between its marks, so its centre is a mean and needn't be a level. Weight in a distant band can pull a mark far out, and the centre too.", "Densities of states are of both spins, and are converged to about 5%, except beside narrow peaks and in dips. Those at the Fermi level are averaged over about 0.1 eV, so beside a steep edge they take in its tail.", "The rest of the states lies in shells that aren't named, such as most elements' outer s, or in no orbital, as between the atoms. Most metals' empty p shells aren't projected on, so their neighbours' counts and shares take in part of that weight.", "The empty d shell of Ba is projected on for the shares, and not for the counts.", "The d shell of Ba is wide enough to take in part of the neighbours' states, so its weight at the Fermi level can be too high.", "These states are calculated without spin–orbit coupling, which would split Ba 5p."], "values": {"filled_shells": {"Ba 5p": {"electrons_per_atom": 6.0, "centre_eV": -14.08, "lower_mark_eV": -14.4, "upper_mark_eV": -13.8}, "Zn 3d": {"electrons_per_atom": 10.0, "centre_eV": -7.22, "lower_mark_eV": -7.5, "upper_mark_eV": -7.1}, "Ga 4s": {"electrons_per_atom": 1.7, "centre_eV": -5.91, "lower_mark_eV": -8.0, "upper_mark_eV": -2.3}, "Ga 4p": {"electrons_per_atom": 3.5, "centre_eV": -1.76, "lower_mark_eV": -5.8, "upper_mark_eV": -0.3}}, "states_at_the_fermi_level_per_eV_per_atom": 0.63, "mean_states_per_eV_per_atom_in_ranges_from_the_fermi_level": {"−1.5 to 0 eV": 0.63, "−0.3 to 0 eV": 0.64, "0 to 0.3 eV": 0.66, "0 to 1.5 eV": 0.62}, "shares_at_the_fermi_level_percent": {"Ba 5d": 51, "Ga 4p": 28, "Ga 4s": 1, "Zn 3d": 1, "the rest": 20}, "states_at_the_fermi_level_per_eV_per_atom_of_its_element": {"Ba 5d": 0.85, "Zn 3d": 0.011, "Ga 4s": 0.02, "Ga 4p": 0.69}}, "structure": {"cell": {"a": 4.455, "b": 12.671, "c": 16.476}, "sites": [["Ba", "4c", 0, 0.1347, 0.25], ["Ba", "8f", 0, 0.4352, 0.1023], ["Zn", "4c", 0, 0.8337, 0.25], ["Zn", "8f", 0, 0.1783, 0.0326], ["Ga", "8f", 0, 0.2783, 0.6051]], "relaxed_in": "r²SCAN", "starting_structure": "a calculated one from the Alexandria database"}, "ground_state": {"method": "r²SCAN", "program": "our DFT code", "energy_above_hull_meV_per_atom": 41, "magnetic_order": "none"}, "notes_on_the_results": {"notes": ["Within 1.5 eV of the Fermi level the density of states, per eV and atom and averaged over about 0.1 eV, is highest (0.80) at −0.45 eV. Within 1.5 eV of the Fermi level it is lowest (0.34) at the lower end of that range."]}, "run_times": {"this_property": ["Our DFT code, r²SCAN single point with density of states, 4 runs (16 atoms, 1,024-point k-mesh for the density of states, spin-polarised): from 3.7 min (243 k-points) to 7.7 min (676 k-points) on 16 vCPUs (AMD EPYC), summing to 21 min.", "Of these, the runs added for the analysis of the shells (methods run: r²SCAN) used 2.7 vCPU-hours.", "Of these, the runs added for the analysis of the Fermi level (methods run: r²SCAN) used 3.0 vCPU-hours.", "A calculation may also rest on runs that weren't added for it."]}}